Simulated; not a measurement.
{"formula": "C8H10BaN2O7", "space_group": "C2/c", "property": "refractive index and optical absorption", "method": {"name": "r²SCAN+rVV10 by independent particles, moved to HSE06's gap, without excitons, local fields, phonons or spin–orbit coupling", "program": "dft", "known_error": "In our tests on 54 crystals with direct gaps over 1.2 eV, it missed the refractive index measured below the gap by 3% on average, while Abbe numbers were about a quarter too high, and absorption near the edge was often only half the measured."}, "notes": ["Local fields, which are strong in a molecule or a molecular ion, would lower the index most along its bonds, and can halve the birefringence, though they hardly changed a carbonate's.", "The remaining notes are on the crystal's structure and ground state.", "The gap in r²SCAN+rVV10 is typically 20 to 30% too narrow, by our tests."], "structure": {"cell": {"a": 4.565, "b": 13.162, "c": 17.715, "beta": 94.51}, "sites": [["Ba", "4e", 0, 0.075, 0.25], ["C", "8f", 0.0655, 0.4313, 0.1448], ["C", "8f", 0.0865, 0.2077, 0.0594], ["C", "8f", 0.1207, 0.3718, 0.4161], ["C", "8f", 0.2033, 0.3555, 0.9816], ["O", "4e", 0, 0.7257, 0.25], ["O", "8f", 0.0484, 0.1673, 0.3906], ["O", "8f", 0.0433, 0.4873, 0.8334], ["O", "8f", 0.1877, 0.1036, 0.8319], ["N", "8f", 0.0529, 0.3054, 0.0402], ["H", "8f", 0.0429, 0.3856, 0.938], ["H", "8f", 0.07, 0.2265, 0.7897], ["H", "8f", 0.1737, 0.0797, 0.9934], ["H", "8f", 0.2355, 0.4261, 0.4542], ["H", "8f", 0.2158, 0.1721, 0.6115]], "relaxed_in": "r²SCAN+rVV10", "starting_structure": "a measured one from the Crystallography Open Database"}, "values": {"refractive_index_at_long_wavelengths": 1.66, "electronic_permittivity": 2.76, "refractive_index_at_589_nm": 1.68, "refractive_index_at_589_nm_by_polarisation": {"at 35° from c": 1.61, "at 30° from a": 1.66, "along b": 1.77}, "birefringence_at_long_wavelengths": 0.143, "birefringence_at_589_nm": 0.157, "abbe_number": 48, "onset_of_direct_absorption_at_1_per_μm_eV": 5.72, "onset_above_band_gap_eV": 0.31, "onset_of_direct_absorption_at_10_per_μm_eV": 5.81, "direct_absorption_at_589_nm_per_μm": 0, "efficiency_of_an_ideal_solar_cell_0.5_μm_thick_by_direct_absorption_percent": 0.0}, "ground_state": {"method": "r²SCAN+rVV10", "program": "dft", "energy_above_hull_meV_per_atom": 149, "magnetic_order": "none"}, "notes_on_the_results": {"notes": ["Every transition is moved up by 1.19 eV, which makes the least direct gap 5.68 eV, as in HSE06. The band gap in HSE06 is 5.40 eV, and without phonons nothing is absorbed between the two.", "The transition across r²SCAN+rVV10's least direct gap, at Γ, is forbidden or nearly so: its Kane energy 2|p|²/m is under 0.01 eV. The first transition at that point whose mean Kane energy is 1 eV or more lies 0.63 eV higher.", "Some polarisation reaches 1 per μm at 5.70 eV, and at 6.07 eV all of them do, a spread of 0.37 eV. The first polarisation lies along b and the last at 36° from c, 90° apart.", "Up to 13 eV, the mean ε₂, smoothed, has peaks of 1.4 at 6.1 eV, 2.1 at 7.2 eV, 2.7 at 7.9 eV and 2.5 at 10.5 eV.", "The onsets share the error of HSE06's gap. In our tests on crystals other than halides to which it gave 4 to 6 eV, HSE06 missed 14 measured band gaps by 0.4 eV on average, nearly always too narrow, and 28 edges of absorption by as much, either way."]}, "run_times": {"this_property": ["HSE06 single point with band energies (56 atoms, 12 k-points, bands at 5 k-points): 41 s on 16 vCPUs (AMD EPYC).", "r²SCAN+rVV10 single point with independent-particle optics, 2 runs (56 atoms, 40 k-points): 41 s (1 k-point for the optics, 94 empty bands) and 6.0 min (142 empty bands) on 16 vCPUs (AMD EPYC).", "Together these used 2.0 vCPU-hours."]}}